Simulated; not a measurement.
{"formula": "SbTeI", "space_group": "C2/m", "property": "the band gap in LAK, TASK, mTASK or HLE17, semilocal stand-ins for a hybrid", "method": {"name": "a meta-GGA made for gaps, starting from the crystal as relaxed in r²SCAN+rVV10", "program": "VASP 6.6.1", "settings": {"functional": "TASK"}, "run_in": "TASK", "in_general": "Each meta-GGA is self-consistent on the ground state's structure and magnetic order, without spin–orbit coupling. In our tests against measured gaps, mean errors for s–p semiconductors and wide-gap insulators were: TASK +0.1 and −0.5 eV, mTASK +0.4 and +0.5, LAK −0.2 and −2.4, HLE17 −0.3 and −1.7, and r²SCAN −0.6 and −2.5. All were low for oxides with empty d shells, and TASK averaged −0.7 in oxides and fluorides. VASP gives the levels, and our own scripts find the band edges. Any check in GPAW calls Libxc through a wrapper of our own for LAK and HLE17, and makes some of its PAW files afresh.", "caveats": ["It is sometimes given in P-1, a subgroup of this structure's C2/m."]}, "structure": {"cell": {"a": 13.865, "b": 4.25, "c": 9.355, "beta": 129.02}, "sites": [["Sb", "4i", 0.1322, 0, 0.2553], ["Te", "4i", 0.1761, 0, 0.5955], ["I", "4i", 0.4193, 0, 0.1359]], "relaxed_in": "r²SCAN+rVV10", "starting_structure": "a measured one from the Crystallography Open Database"}, "values": {"band_gap_in_TASK_in_eV": 1.3, "excess_of_the_least_direct_gap_over_the_band_gap_in_TASK_in_eV": 0.4}, "notes_on_the_results": {"notes": ["Band gap in TASK, by VASP, on the structure that r²SCAN+rVV10 gave: 1.30 eV, indirect, from a point near k = (0.01, 0.12, 0.03) to the zone-boundary point k = (0, 0, 0.5). The least direct gap is 1.70 eV, at the zone-boundary point k = (0, 0, 0.5). Here k is in the reciprocal axes of the conventional cell.", "Band gap in r²SCAN+rVV10 itself, by our DFT code in the ground state: 0.92 eV, indirect, from a point near k = (0, 0.15, 0) to a point near k = (0.27, 0, 0.38)."]}, "run_times": {"this_calculation": ["VASP, TASK ground state and band-edge search (6 atoms, 81 k-points): 1.9 min on 16 vCPUs (AMD EPYC)."]}}